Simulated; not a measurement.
{"formula": "K3MnO4", "space_group": "I-42m", "property": "magnetocrystalline anisotropy and orbital moments", "method": {"name": "r²SCAN with spin–orbit coupling, in the projected form, by second variation", "program": "dft", "known_error": "Our tests hardly cover such a crystal, and so don't give its error. r²SCAN has no unique form for spins that can tilt. On 60 random magnets with small cells, in the DFT code but with older PAW data and coarser k-meshes, the spin–orbit part in its multicollinear form, which we trust less, differed from the projected form's by a median of 21%, and had the other sign for 6. In the projected form, second variation came within 10% of self-consistent runs for 56 of the 58 of those that had both."}, "notes": ["In the calculated order, spins are opposed in all of the Mn–Mn pairs at 5.75 Å and in none at 6.50 Å. The real crystal's pattern can be another.", "The anisotropy is for 0 K, and includes the dipolar energy. We haven't tested the orbital moments against measurements.", "The remaining notes are on the crystal's structure and ground state.", "A real form can lie above another if it is made at high pressure or temperature. DFT can also misrank two forms, as r²SCAN puts rutile above anatase, and hcp Co above bcc.", "In our tests on oxides, the gap in r²SCAN with a U missed measured ones by 0.5 eV on average, and was about as often too wide as too narrow.", "r²SCAN+U can choose the wrong magnetic order, or give one to a crystal that really has none."], "caution": "Some of these results are doubtful; see the notes after them.", "values": {"anisotropy_constant_MJ_per_m3": 0.0007, "anisotropy_energy_meV_per_magnetic_atom": 0.0006, "easy_axis": "c", "direction_is_clear_of_the_known_error": false, "orbital_moments_μB": {"spins along c": {"Mn": -0.021}, "spins along a": {"Mn": -0.02}}}, "structure": {"cell": {"a": 6.497, "c": 6.925}, "sites": [["K", "2a", 0, 0, 0], ["K", "4d", 0, 0.5, 0.25], ["Mn", "2b", 0, 0, 0.5], ["O", "8i", 0.1516, 0.1516, 0.3599]], "relaxed_in": "r²SCAN+U (U = 1.7 eV on Mn)", "starting_structure": "a calculated one from the Materials Project"}, "ground_state": {"method": "r²SCAN+U", "program": "dft", "energy_above_hull_meV_per_atom": 67, "magnetic_order": "antiferromagnetic"}, "notes_on_the_results": {"notes": ["These values may be far off, even in sign, since it is an insulator whose Mn has 2 of one spin's d orbitals, and none of the other's, over 80% full.", "Spin–orbit coupling is added to the collinear state by second variation. In r²SCAN the spin moments within atomic spheres are Mn ±1.47, O ±0.05 μB. This calculation leaves out the U, so its moments and gap differ from the ground state's. Without spin–orbit coupling, and on a rough k-mesh, the gap is about 2.1 eV.", "The easy axis comes out as c. Spins at right angles to it, along a, cost 0.0006 meV per magnetic atom more, so K = 0.0007 MJ/m³. K is less than semilocal functionals usually miss by in an insulator, so which direction is easier isn't settled.", "In meV per magnetic atom, the energy along a less that along c is made of +0.0018 from spin–orbit coupling in second variation and −0.0011 from the dipolar fields between the atoms (without a sample's shape). Half the change in each element's spin–orbit energy is K +0.0006, Mn +0.0013, O −0.0002. That splits what two elements cause together equally between them, and would add up to the first part if second order were exact.", "Orbital moments are means over a site's atoms, projected on orthogonalised (Löwdin) atomic orbitals, in second variation, and positive where parallel to the atom's spin.", "The dipolar part is summed over the spin density of the run without spin–orbit coupling. It leaves out each atom's field on itself, taking an atom to be all the points that lie nearest to it. With touching spheres as the atoms, it would be −0.0006 meV per magnetic atom, in place of −0.0011.", "In its projected form, r²SCAN sees the spin density only along the direction that is being tested, so a tilt of the spins away from that direction has no exchange field.", "The finest k-mesh has 256 points, with a smearing of 0.05 eV. The directions are compared by their free energies at that smearing. The PAW data and the cutoff, of 594 eV, are the defaults of the DFT code.", "The remaining notes are on the crystal's structure and ground state.", "The crystal lies 67 meV per atom above another structure of this formula, one built by analogy with a form of K₃CrO₄, in space group Pnma."]}, "run_times": {"this_property": ["r²SCAN single point (16 atoms, 32 k-points, spin-polarised): 15 s on 4 vCPUs (Intel Xeon).", "NumPy and SciPy, dipolar sum over the spin density: 11 s on 4 vCPUs (Intel Xeon).", "r²SCAN single point with force-theorem magnetic anisotropy, continued from the converged state, 2 runs (16 atoms, 32 k-points, spin-polarised): 58 s and 2.5 min (256-point k-mesh for the non-self-consistent bands) on 4 vCPUs (Intel Xeon).", "Together these used 15 vCPU-minutes."]}}